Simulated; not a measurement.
{"formula": "VAu", "space_group": "C2/m", "property": "electric field gradients and quadrupole couplings", "method": {"name": "r²SCAN", "program": "dft", "known_error": "These runs use the DFT code's usual PAW data, as the ground state did."}, "notes": ["The gradients are for atoms at rest. Vzz is the tensor's principal value of largest size. A coupling is the size of eQVzz/h, for the isotope's tabulated quadrupole moment Q (Stone, IAEA, INDC(NDS)-0833, 2021).", "Spin–orbit coupling is left out, which can move the gradients at and beside Au. In our tests it moved some heavy elements' by next to nothing, and Bi's in Bi₂Se₃ by over half.", "The gradients are those of the magnetic state, whose order, uneven filling of the orbitals or slight distortion can give a site a gradient or an asymmetry that the structure's symmetry forbids. Where it makes a site's atoms differ, the largest is given. An NQR line leaves out the hyperfine field of that order, which would split it.", "The remaining notes are on the crystal's structure and ground state.", "r²SCAN can give a metal moments that are too large, or that the real one lacks, and can choose the wrong order."], "caution": "Some of these results are doubtful; see the notes after them.", "values": {"sites": {"V": {"Vzz_1e21_V_per_m2": 2.69, "asymmetry": 0.28, "isotope": "51V", "quadrupole_coupling_size_MHz": 3.39, "highest_NQR_line_MHz": 0.72}, "Au": {"Vzz_1e21_V_per_m2": 2.55, "asymmetry": 0.13, "Vzz_axis": "at 51° to its shortest bond (to V)", "isotope": "197Au", "quadrupole_coupling_size_MHz": 33.7, "highest_NQR_line_MHz": 16.9}}}, "structure": {"cell": {"a": 3.969, "b": 3.977, "c": 8.051, "beta": 92.6}, "sites": [["V", "4i", 0.2057, 0, 0.1154], ["Au", "4i", 0.2649, 0, 0.6421]], "relaxed_in": "r²SCAN", "starting_structure": "a calculated one from the Alexandria database"}, "ground_state": {"method": "r²SCAN", "program": "dft", "energy_above_hull_meV_per_atom": 107, "magnetic_order": "antiferromagnetic"}, "notes_on_the_results": {"notes": ["By Löwdin's projections in the DFT code, Au's d orbitals hold 9.67 electrons, and dxy + dx²−y² − (dxz + dyz)/2 − dz² is 0.00, with z along the axis of Vzz. These counts move charge from anions to cations, so they compare only between sites with like neighbours, and to about 0.03 electron. A positive imbalance makes Vzz more positive, but uneven p orbitals, which aren't counted, often outweigh it.", "The gradient at Au is less sure than the known error says. Those of linear gold(I) were 11 to 38% too small, and those of square-planar gold(III) up to 1.9 mm/s off, most of all where the measured one is near zero.", "At V, a coarser mesh of k-points may change the gradient by up to a quarter, or by 0.04 × 10²¹ V/m² where it is small.", "The remaining notes are on the crystal's structure and ground state.", "The crystal's relaxation began in space group P2_1/m with 4 atoms in the primitive cell, and didn't keep that symmetry.", "Another structure of this formula, one built by analogy with a form of TaAu, in space group P4/mmm, lies 71 meV per atom below the crystal."]}, "run_times": {"this_property": ["r²SCAN single point with electric field gradients (8 atoms, 3,080 k-points, spin-polarised): 3.3 min on 16 vCPUs (Intel Xeon).", "r²SCAN single point with electric field gradients on a coarser k-mesh as a check (8 atoms, 1,408 k-points, spin-polarised): 86 s on 16 vCPUs (Intel Xeon).", "r²SCAN single point (8 atoms, 672 k-points, spin-polarised): 54 s on 16 vCPUs (AMD EPYC).", "Together these used 90 vCPU-minutes."]}}